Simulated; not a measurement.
{"formula": "Gd2YMg3RhIr2", "space_group": "Amm2", "property": "electric field gradients and quadrupole couplings", "method": {"name": "r²SCAN", "program": "dft", "known_error": "These runs use the DFT code's usual PAW data, as the ground state did."}, "notes": ["The gradients are for atoms at rest. Vzz is the tensor's principal value of largest size. A coupling is the size of eQVzz/h, for the isotope's tabulated quadrupole moment Q (Stone, IAEA, INDC(NDS)-0833, 2021). A site's number counts its element's sites in the structure's order.", "Spin–orbit coupling is left out, which can move the gradients at and beside Gd and Ir. In our tests it moved some heavy elements' by next to nothing, and Bi's in Bi₂Se₃ by over half.", "The gradient at Gd is less sure than the known error says: in our tests on three metals, Gd's was 0.4 to 1.6 times the measured one.", "The gradients are those of the magnetic state, whose order, uneven filling of the orbitals or slight distortion can give a site a gradient or an asymmetry that the structure's symmetry forbids. Where it makes a site's atoms differ, the largest is given. An NQR line leaves out the hyperfine field of that order, which would split it.", "The remaining notes are on the crystal's structure and ground state.", "r²SCAN can choose the wrong magnetic order in a metal."], "caution": "Some of these results are doubtful; see the notes after them.", "values": {"sites": {"Gd": {"Vzz_1e21_V_per_m2": 6.6, "asymmetry": 0.62, "isotope": "155Gd", "quadrupole_coupling_size_MHz": 203, "highest_NQR_line_MHz": 108}, "Y": {"Vzz_1e21_V_per_m2": 3.54, "asymmetry": 0.6}, "Mg1": {"Vzz_1e21_V_per_m2": -0.88, "asymmetry": 0.19, "isotope": "25Mg", "quadrupole_coupling_size_MHz": 4.22, "highest_NQR_line_MHz": 1.26}, "Mg2": {"Vzz_1e21_V_per_m2": -0.79, "asymmetry": 0.3, "isotope": "25Mg", "quadrupole_coupling_size_MHz": 3.78, "highest_NQR_line_MHz": 1.11}, "Rh": {"Vzz_1e21_V_per_m2": null}, "Ir": {"Vzz_1e21_V_per_m2": 14.8, "asymmetry": 0.19, "Vzz_axis": "along a", "isotope": "191Ir", "quadrupole_coupling_size_MHz": 291, "highest_NQR_line_MHz": 146}}}, "structure": {"cell": {"a": 4.058, "b": 12.606, "c": 7.262}, "sites": [["Gd", "4d", 0, 0.2069, 0], ["Y", "2a", 0, 0, 0.3809], ["Mg", "2b", 0.5, 0, 0.0371], ["Mg", "4e", 0.5, 0.121, 0.6712], ["Rh", "2a", 0, 0, 0.7929], ["Ir", "4e", 0.5, 0.1663, 0.2928]], "relaxed_in": "r²SCAN", "starting_structure": "a calculated one from the Open Quantum Materials Database"}, "ground_state": {"method": "r²SCAN", "program": "dft", "energy_above_hull_meV_per_atom": 0, "magnetic_order": "antiferromagnetic"}, "notes_on_the_results": {"notes": ["In 10²¹ V/m², Vzz comes out as +0.11 (asymmetry 0.09) at Rh. That isn't given as a value, since it changes much with the k-points.", "By Löwdin's projections in the DFT code, Ir's d orbitals hold 8.37 electrons, and dxy + dx²−y² − (dxz + dyz)/2 − dz² is +0.04, with z along the axis of Vzz. These counts move charge from anions to cations, so they compare only between sites with like neighbours, and to about 0.03 electron. A positive imbalance makes Vzz more positive, but uneven p orbitals, which aren't counted, often outweigh it.", "The gradient at Ir is less sure than the known error says.", "At Gd, Y, Mg1 and Mg2, a coarser mesh of k-points may change the gradient by up to a quarter, or by 0.04 × 10²¹ V/m² where it is small."]}, "run_times": {"this_property": ["r²SCAN single point with electric field gradients (18 atoms, 560 k-points, spin-polarised): 3.0 min on 16 vCPUs (Intel Xeon).", "r²SCAN single point with electric field gradients on a coarser k-mesh as a check (18 atoms, 240 k-points, spin-polarised): 3.0 min on 16 vCPUs (Intel Xeon).", "r²SCAN single point (18 atoms, 240 k-points, spin-polarised): 59 s on 16 vCPUs (AMD EPYC).", "Together these used 1.9 vCPU-hours."]}}